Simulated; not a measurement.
{"formula": "Ba8Au2S", "space_group": "C2/m", "property": "band gap", "method": {"name": "HSE06, without phonons or spin–orbit coupling", "program": "dft", "known_error": "In our tests HSE06 left no gap in two magnets that are measured to have one of about 1 eV or more."}, "notes": ["The calculation keeps the crystal's symmetry, so it could miss a gap that needs orbitals or charges to order, or atoms to pair.", "The remaining notes are on the crystal's structure and ground state.", "r²SCAN can give a metal moments that are too large, or that the real one lacks, and can choose the wrong order."], "structure": {"cell": {"a": 14.749, "b": 11.059, "c": 6.91, "beta": 90.43}, "sites": [["Ba", "4i", 0.1731, 0, 0.7457], ["Ba", "4i", 0.3852, 0, 0.2618], ["Ba", "8j", 0.1009, 0.2051, 0.2398], ["Au", "4i", 0.3943, 0, 0.7634], ["S", "2a", 0, 0, 0]], "relaxed_in": "r²SCAN", "starting_structure": "a calculated one from the Alexandria database"}, "values": {"band_gap_eV": 0.0}, "ground_state": {"method": "r²SCAN", "program": "dft", "energy_above_hull_meV_per_atom": 72, "band_gap_eV": 0.0, "band_gap_with_spin_orbit_eV": 0.0, "magnetic_order": "ferromagnetic", "kind_of_order_is_decided_in_this_method": false}, "notes_on_the_results": {"notes": ["Neither spin has a gap at the Fermi level in HSE06."]}, "run_times": {"this_property": ["HSE06 single point with band energies (11 atoms, 36 k-points, bands at 9 k-points, spin-polarised): 1.9 min on 32 vCPUs (Intel Xeon)."]}}